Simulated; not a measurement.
{"formula": "Mg2ZnTe3", "space_group": "Cc", "property": "point defect", "of": {"defect": "N on Te's site", "site": ["Te", "4a", 0.3799, 0.2421, 0.6199]}, "method": {"name": "HSE06 supercell at one k-point, with the atoms held where r²SCAN+rVV10 left them after a search in PBEsol, and corrected for its size", "program": "VASP 6.6.1, with our DFT code for the band gap and the permittivities, and pydefect 0.10.1 for the correction", "known_error": "Only two deep acceptors' levels were checked, which were 0.06 and 0.13 eV deeper than measured; it binds localised holes less deeply than our study in r²SCAN, by up to 2 eV in the widest gaps."}, "notes": ["Only the nearest neighbours are listed, so longer bonds may be left out.", "The remaining notes are on the crystal's structure and ground state.", "The gap in r²SCAN+rVV10 is typically 20 to 30% too narrow, by our tests.", "With spin–orbit coupling a gap in r²SCAN+rVV10 is usually too narrow, so it needn't be nearer the real one than the gap without."], "caution": "Some of these results are doubtful; see the notes after them.", "structure": {"cell": {"a": 7.737, "b": 13.444, "c": 7.714, "beta": 109.17}, "sites": [["Mg", "4a", 0, 0.0841, 0], ["Mg", "4a", 0.0006, 0.253, 0.5006], ["Zn", "4a", 0.0012, 0.4199, 0.0014], ["Te", "4a", 0.3633, 0.4159, 0.1189], ["Te", "4a", 0.3799, 0.2421, 0.6199], ["Te", "4a", 0.3824, 0.077, 0.1364]], "relaxed_in": "r²SCAN+rVV10", "starting_structure": "a calculated one from the Alexandria database"}, "values": {"host_band_gap_eV": 2.93, "stable_charges": [0, -1], "further_charges_may_be_stable": true, "transition_levels": [{"charges": "0/-1", "above_valence_band_eV": null, "below_conduction_band_eV": null}]}, "ground_state": {"method": "r²SCAN+rVV10", "program": "our DFT code", "energy_above_hull_meV_per_atom": 14, "magnetic_order": "none"}, "notes_on_the_results": {"notes": ["Charges from +1 to −1 were calculated, in a supercell of 48 atoms whose images lie 11.8 Å apart. There, at one mean-value k-point, away from Γ, VASP relaxed 13 defect structures with PBEsol, and then, with r²SCAN+rVV10, the best at each charge that the defect held. A relaxation stops, often at its first step in the second functional, once it is predicted to gain under 4 meV more in the first or 8 meV in the second, and that gain is counted. One that runs out of steps may have up to 50 meV left. The size correction (after Kumagai and Oba) uses a static permittivity of 8.2. Of three sites it is on the one that is lowest at a charge of −1, by 0.00 and 0.32 eV in PBEsol. Its other charges were started only there, and on another site its levels may differ.", "VASP then ran HSE06 on two of the defect's structures and on the perfect cell, with the atoms held. Those are the states that were stable in r²SCAN or might become so, and the hybrid hasn't tested any other charge. The valence-band top is the perfect cell's highest level, moved by r²SCAN's step from its k-point to the true top, and the gap of 2.9 eV is HSE06's by our DFT code. These values leave out spin–orbit coupling, which narrows the ground state's gap by 0.25 eV.", "As the Fermi level rises through the gap, the defect's charge goes from 0 to −1. (0/−1) isn't settled: at a charge of 0, the study in r²SCAN, with self-interaction taken out, traps its hole, and the hybrid binds it less than that study does, and by under 0.6 eV if at all, on a structure from that study. It isn't known whether the defect can turn positive.", "Counting from the valence-band top, the study from r²SCAN+rVV10's energies, in the same gap, has (0/−1) at 0.36 eV. That study's energy at a charge of 0 isn't plain r²SCAN's, whose self-interaction tends to spread a carrier. The trapped hole's energy is taken from its orbital, as calculated in the same structure without that carrier.", "At a charge of −1, it has 1 Zn at 1.97 Å and 3 Mg at 2.05 Å, where Te had 1 Zn at 2.65 Å and 3 Mg at 2.78 Å, and one Zn atom has moved 0.8 Å towards the defect's site.", "With self-interaction taken out, the study in r²SCAN traps a hole 0.36 eV from the valence-band top, at a charge of 0. Methods can differ by half an eV or more on such a carrier, even on one structure.", "These further numbers aren't settled. A state at a charge of 0 isn't counted, since a carrier is bound less than in r²SCAN with its self-interaction taken out. If it is counted, then by HSE06's own states, at 0 and −1, (0/−1) lies 0.13 eV above the valence-band top.", "No starting structure put a second hole into the first one's distortion, so a state with two may lie lower than any here, which would deepen its level or add one.", "HSE06 often makes so wide a gap too narrow, by a few tenths of an eV or, in the widest, by over 2 eV, so levels may lie further from one edge or both than is given, and one just inside the true gap may be missed."]}, "run_times": {"this_property": ["Our DFT code, r²SCAN single point, 2 runs (12 atoms): 28 s (3×3×3 k-mesh) and 40 s (5×5×5 k-mesh) on 4 vCPUs.", "Our DFT code, r²SCAN single point with band energies, 3 runs (12 atoms): from 17 s (4×4×4 k-mesh, bands at 4 k-points) to 2.6 min (3×3×3 k-mesh, bands at 80 k-points) on 4 vCPUs, summing to 3.2 min.", "Our DFT code, HSE06 single point with band energies (12 atoms, 3×3×3 k-mesh, bands at 3 k-points): 75 s on 16 vCPUs (AMD EPYC).", "Our DFT code, r²SCAN DFPT Γ-point phonons, permittivity and Born charges with their ground state (12 atoms, 36 k-points, further k-points of its own for the field's response): 8.8 min on 4 vCPUs (Intel Xeon Platinum 8259CL).", "pydefect, finite-size charge corrections, 16 runs: 2 to 3 s each on 4 vCPUs (AMD EPYC), summing to 43 s.", "Its runs, timed or not, include those on the perfect crystal, and the semilocal search for the defect's structures."]}}